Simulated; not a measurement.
{"formula": "KLu2CuS4", "space_group": "Cmcm", "property": "electric field gradients and quadrupole couplings", "method": {"name": "r²SCAN", "program": "dft", "known_error": "In our tests on 74 crystals, 83 quadrupole couplings of various elements lay typically 10% from the measured ones, and within 25% four times in five, though small ones can be far off."}, "notes": ["The gradients are for atoms at rest. Vzz is the tensor's principal value of largest size. A coupling is the size of eQVzz/h, for the isotope's tabulated quadrupole moment Q (Stone, IAEA, INDC(NDS)-0833, 2021). A site's number counts its element's sites in the structure's order.", "Spin–orbit coupling is left out, which can move the gradients at and beside Lu. In our tests it moved some heavy elements' by next to nothing, and Bi's in Bi₂Se₃ by over half.", "The remaining notes are on the crystal's structure and ground state.", "r²SCAN puts Cu's and Ag's filled d levels too high, so such a compound's gap is typically 0.6 to 1.1 eV too narrow, and can close."], "caution": "Some of these results are doubtful; see the notes after them.", "structure": {"cell": {"a": 3.88, "b": 13.219, "c": 13.51}, "sites": [["K", "4c", 0, 0.1103, 0.25], ["Lu", "8f", 0, 0.3659, 0.0633], ["Cu", "4c", 0, 0.8364, 0.25], ["S", "4a", 0, 0, 0], ["S", "4c", 0, 0.4312, 0.25], ["S", "8f", 0, 0.2629, 0.609]], "relaxed_in": "r²SCAN", "starting_structure": "a calculated one, made by putting other elements into a structure from the Materials Project or the Crystallography Open Database and relaxing it with the learned potential PET-OMat"}, "values": {"sites": {"K": {"Vzz_1e21_V_per_m2": 0.73, "asymmetry": 0.62, "isotope": "39K", "quadrupole_coupling_size_MHz": 1.07, "highest_NQR_line_MHz": 0.567}, "Lu": {"Vzz_1e21_V_per_m2": 2.59, "asymmetry": 0.27, "isotope": "175Lu", "quadrupole_coupling_size_MHz": 218, "highest_NQR_line_MHz": 46.4}, "Cu": {"Vzz_1e21_V_per_m2": -2.77, "asymmetry": 0.97, "isotope": "63Cu", "quadrupole_coupling_size_MHz": 14.7, "highest_NQR_line_MHz": 8.46}, "S1": {"Vzz_1e21_V_per_m2": -3.5, "asymmetry": 0.52, "isotope": "33S", "quadrupole_coupling_size_MHz": 5.87, "highest_NQR_line_MHz": 3.07}, "S2": {"Vzz_1e21_V_per_m2": 3.99, "asymmetry": 0.0, "isotope": "33S", "quadrupole_coupling_size_MHz": 6.69, "highest_NQR_line_MHz": 3.35}, "S3": {"Vzz_1e21_V_per_m2": 3.71, "asymmetry": 0.09, "isotope": "33S", "quadrupole_coupling_size_MHz": 6.23, "highest_NQR_line_MHz": 3.12}}}, "ground_state": {"method": "r²SCAN", "program": "dft", "energy_above_hull_meV_per_atom": 0, "magnetic_order": "none"}, "notes_on_the_results": {"notes": ["By Löwdin's projections, Cu's d orbitals hold 9.77 electrons, and dxy + dx²−y² − (dxz + dyz)/2 − dz² is −0.02, with z along the axis of Vzz. These counts move charge from anions to cations, so they compare only between sites with like neighbours, and to about 0.03 electron. A positive imbalance makes Vzz more positive, but uneven p orbitals, which aren't counted, often outweigh it.", "Where the asymmetry is near 1, Vzz's sign and axis say little."]}, "run_times": {"this_property": ["r²SCAN single point with electric field gradients (16 atoms, 180 k-points): 16 s on 16 vCPUs (Intel Xeon).", "r²SCAN single point (16 atoms, 180 k-points): 26 s on 16 vCPUs (Intel Xeon).", "Together these used 11 vCPU-minutes."]}}